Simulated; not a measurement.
{"formula": "Cs2Pd3S4", "space_group": "Fmmm", "property": "lattice thermal conductivity", "of": {"temperature_K": 300}, "method": {"name": "the phonons' Boltzmann equation with three-phonon, four-phonon and isotope scattering, and wave-like tunnelling between branches, on forces from r²SCAN+rVV10", "program": "The DFT code, phono3py 4.13 and FourPhonon 1.3, with our own scripts for the force constants", "known_error": "In our test of r²SCAN near 300 K on 44 crystals that are bonded in three dimensions, it lay typically 13% above single crystals' measured values and 50% above polycrystals', and one in ten was off by a factor of 2."}, "notes": ["The conductivity is a mean over directions, for the perfect lattice as it is at 0 K, whether or not that survives to this temperature.", "The force constants were fitted to the forces in 132 randomly displaced supercells, with Born charges found by perturbation theory with r²SCAN.", "The strongest bonds set the cubic forces' share, which says little of a loosely held atom.", "The carriers' medians are weighted by the heat that each mode carries, and that of the free path needn't be the product of the other two. These medians follow whichever modes still carry the heat, so more scattering can raise them.", "The carriers' speed along a direction is only its part that way, and the figures that name no direction are of the mean.", "Branches are counted from the lowest at each wavevector.", "The phonons' mesh has 1,100 wavevectors, and a listed mode's share of the heat is that of all its equivalent wavevectors together. The modes nearest Γ also stand for the longer waves that the mesh misses, so their shares, and those of the lowest frequencies, depend on the mesh.", "Tunnelling between branches is in the conductivity, and is left out of the shares of the heat and of the medians.", "An element's sites are numbered in the order in which the structure lists them.", "Wavevectors q are in the reciprocal axes of the conventional cell.", "The remaining notes are on the crystal's structure and ground state.", "The gap in r²SCAN+rVV10 is typically 20 to 30% too narrow, by our tests."], "structure": {"cell": {"a": 6.281, "b": 10.658, "c": 13.931}, "sites": [["Cs", "8i", 0, 0, 0.3388], ["Pd", "4a", 0, 0, 0], ["Pd", "8e", 0.25, 0.25, 0], ["S", "16m", 0, 0.1681, 0.1096]], "relaxed_in": "r²SCAN+rVV10", "starting_structure": "a measured one from the Crystallography Open Database"}, "values": {"conductivity_W_per_m_K": 3.1, "conductivity_by_axis_W_per_m_K": {"a": 4.4, "b": 4.2, "c": 0.68}, "isotopically_pure_conductivity_W_per_m_K": 3.2, "conductivity_in_100_nm_grains_W_per_m_K": 2.5, "conductivity_by_axis_within_one_100_nm_grain_W_per_m_K": {"a": 3.6, "b": 3.5, "c": 0.49}, "frequency_below_which_heat_is_carried_in_100_nm_grains_cm-1": {"50%": 82, "90%": 143}, "percent_of_heat_by_the_lowest_three_branches_in_100_nm_grains": 41, "lattice_thermal_diffusivity_mm2_per_s": 2.1, "isochoric_heat_capacity_MJ_per_m3_K": 1.48, "heat_carriers": {"median_free_path_nm": 13, "median_speed_km_per_s": 1.7, "median_lifetime_ps": 8.9, "percent_of_heat_capacity_that_carries_half_the_heat": 6.7}, "heat_carriers_along_the_best_direction": {"median_speed_km_per_s": 1.4, "median_lifetime_ps": 8.3, "percent_of_heat_capacity_that_carries_half_the_heat": 4.4}, "heat_carriers_along_the_worst_direction": {"median_speed_km_per_s": 0.93, "median_lifetime_ps": 19, "percent_of_heat_capacity_that_carries_half_the_heat": 0.38}, "frequency_below_which_heat_is_carried_cm-1": {"50%": 59, "90%": 139}, "percent_of_heat_by_frequency_cm-1": {"0 to 20": 9, "20 to 40": 26, "40 to 60": 16, "60 to 80": 4, "80 to 100": 13, "100 to 120": 12, "120 to 140": 11, "140 to 160": 3, "160 to 180": 4, "over 180": 3}, "percent_of_heat_by_branch": {"1": 15, "2": 16, "3": 17, "4": 1, "5": 2, "6": 2, "7 to 27": 47}, "modes_that_carry_the_most_heat": [{"branch": 3, "at": "q = (1/11, 1/5, 1/5)", "equivalent_wavevectors": 8, "frequency_cm-1": 30, "speed_km_per_s": 3.2, "lifetime_ps": 24, "percent_of_heat": 1.6}, {"branch": 3, "at": "q = (1/11, 1/5, 0)", "equivalent_wavevectors": 4, "frequency_cm-1": 28, "speed_km_per_s": 3.4, "lifetime_ps": 34, "percent_of_heat": 1.5}, {"branch": 3, "at": "q = (0, 1/5, 0)", "equivalent_wavevectors": 2, "frequency_cm-1": 23, "speed_km_per_s": 3.6, "lifetime_ps": 41, "percent_of_heat": 1.3}, {"branch": 3, "at": "q = (1/11, 0, 0)", "equivalent_wavevectors": 2, "frequency_cm-1": 18, "speed_km_per_s": 3.6, "lifetime_ps": 53, "percent_of_heat": 1.2}, {"branch": 3, "at": "q = (1/11, 0, 1/5)", "equivalent_wavevectors": 4, "frequency_cm-1": 20, "speed_km_per_s": 3.2, "lifetime_ps": 35, "percent_of_heat": 1.1}, {"branch": 3, "at": "q = (0, 1/5, 1/5)", "equivalent_wavevectors": 4, "frequency_cm-1": 25, "speed_km_per_s": 3.3, "lifetime_ps": 26, "percent_of_heat": 1.0}, {"branch": 3, "at": "q = (0, 0, 1/5)", "equivalent_wavevectors": 2, "frequency_cm-1": 11, "speed_km_per_s": 2.3, "lifetime_ps": 93, "percent_of_heat": 0.9}, {"branch": 3, "at": "q = (2/11, 1/5, 1/5)", "equivalent_wavevectors": 8, "frequency_cm-1": 41, "speed_km_per_s": 2.9, "lifetime_ps": 19, "percent_of_heat": 0.8}], "heat_capacity_weighted_anharmonic_linewidth_percent_of_frequency": 1.1, "cubic_forces_at_classical_thermal_displacements_percent_of_harmonic": 20, "four_phonon_percent_of_heat_carrying_phonons_scattering": 13, "tunnelling_percent_of_conductivity": 2}, "ground_state": {"method": "r²SCAN+rVV10", "program": "dft", "energy_above_hull_meV_per_atom": 0, "magnetic_order": "none"}, "notes_on_the_results": {"notes": ["The conductivity would be 17% higher without four-phonon scattering, and 2% lower in the relaxation-time approximation.", "Our own correction for the longest sound waves, which phono3py's mesh samples poorly, gives 5% of the conductivity.", "The grains' walls are taken to scatter every phonon. The conductivity in grains includes 0.08 W/(m K) of tunnelling, which was calculated again with the walls' scattering added to the modes' widths. The values by axis within one grain include tunnelling.", "By the fitted force constants, the lowest optical mode at Γ is 54 cm⁻¹, moving the atoms mostly along b, with 100% of its kinetic energy on Cs; and the lowest mode of the waves that double the cell, at the zone-boundary point q = (0, 0, 1), is 22 cm⁻¹, moving the atoms mostly along b, with 43% of its kinetic energy on Pd (29% on Pd2 and 15% on Pd1), 40% on Cs and 16% on S. Under 40 cm⁻¹ the fit can be off by tens of cm⁻¹, and can hide a weak instability. A mode can be low because its atoms are heavy, so these shares needn't show which atom is held most loosely.", "A separate calculation of its harmonic spectrum, by frozen waves, found no imaginary mode at its own wavevectors.", "The remaining notes are on the crystal's structure and ground state.", "The crystal's relaxation began in space group C2/m with 9 atoms in the primitive cell, and ended within 0.03 Å of the higher symmetry of space group Fmmm."]}, "run_times": {"this_property": ["Drawing of randomly displaced supercells: 1 s on 4 vCPUs (AMD EPYC).", "r²SCAN+rVV10 single point, 128 runs: from 8 s (36 atoms, 6 k-points) to 20 s (45 atoms, 2×2×2 k-mesh) on 16 vCPUs (AMD EPYC), summing to 26 min.", "r²SCAN+rVV10 single point, 8 runs (27 atoms): from 16 s (2×2×2 k-mesh) to 22 s (9 k-points) on 4 vCPUs (AMD EPYC), summing to 2.6 min.", "r²SCAN DFPT permittivity and Born charges with their ground state (9 atoms, 63 k-points, 192-point k-mesh for the field's response in a reduced basis, 1,296-point k-mesh for the sum of the electric susceptibility): 3.2 min on 16 vCPUs (AMD EPYC).", "phono3py and FourPhonon, phonon Boltzmann transport with three-phonon scattering and randomly sampled four-phonon processes, after a fit of force constants to given forces (9 atoms, 1,100 three-phonon q-points): 5.6 min on 16 vCPUs (AMD EPYC).", "Together these used 9.4 vCPU-hours."]}}